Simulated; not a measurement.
{"formula": "SrAg2F11", "space_group": "I4/mcm", "property": "band gap", "method": {"name": "HSE06, without phonons or spin–orbit coupling", "program": "dft", "known_error": "We have no test on such magnets, and in our tests on 44 magnetic insulators of 3d metals HSE06 missed the measured gap by 0.7 eV on average."}, "notes": ["Coordinates of k are in the reciprocal axes of the conventional cell.", "The remaining notes are on the crystal's structure and ground state.", "r²SCAN can choose the wrong magnetic order, or give one to a crystal that really has none."], "structure": {"cell": {"a": 9.076, "c": 10.509}, "sites": [["Ag", "8h", 0.1614, 0.6614, 0], ["Sr", "4a", 0, 0, 0.25], ["F", "4d", 0, 0.5, 0], ["F", "8h", 0.3122, 0.8122, 0], ["F", "32m", 0.0598, 0.2314, 0.3709]], "relaxed_in": "r²SCAN", "starting_structure": "a calculated one from the Alexandria database"}, "values": {"band_gap_eV": 1.79, "gap_type": "direct", "valence_top_at": "zone-boundary point k = (0.5, 0, 0.5)", "conduction_bottom_at": "zone-boundary point k = (0.5, 0, 0.5)", "least_direct_gap_eV": 1.79, "sizes_of_the_largest_moments_within_atomic_spheres_μB": {"F": 0.4, "Ag": 0.12}}, "ground_state": {"method": "r²SCAN", "program": "dft", "energy_above_hull_meV_per_atom": 37, "band_gap_eV": 0.79, "magnetic_order": "antiferromagnetic"}, "notes_on_the_results": {"notes": ["The valence bands are as high at a point near k = (0.26, 0.26, 0.82), to within 0.01 eV."]}, "run_times": {"this_property": ["HSE06 single point with band energies (28 atoms, 16 k-points, bands at 5 k-points, spin-polarised): 75 s on 16 vCPUs (AMD EPYC)."]}}